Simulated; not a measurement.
{"material": "amorphous Ta₀.₈B₀.₂O₂.₃ on GaN", "family": "amorphous insulators on GaN and silicon carbide", "design": {"channel": "GaN", "host": "Ta", "guest": "B", "share": 0.2, "nitrogen": 0}, "what": "one cell of amorphous Ta₀.₈B₀.₂O₂.₃", "formula": "Ta24B6O69", "method": "Quenched from the melt with the learned potential PET-MAD, which also gave the vibrations, and relaxed with its cell in r²SCAN (our DFT code). The gap with vibrations is from one snapshot, so its difference from the gap at rest is noisy. A gap is at Γ. It passes over one filled level for every 20 anions, and up to as many empty ones that are spread over fewer than ten atoms. The optical permittivity is from r²SCAN in VASP.", "check_against_measurements": {"summary": "Barriers for holes were compared with 18 photoemission values from three groups, mostly of simple oxides on GaN. A change of insulator within one group's values was 0.63 eV off, against 1.03 eV for predicting no change, but among the metal oxides alone it was hardly better than predicting no change. Barriers for electrons failed the same check (1.6 eV off, no better than no change), and oxynitrides, the interface's own dipole and the other properties are unchecked.", "properties": {"barrier for holes": {"bar": "missed, with an error in a change of 0.63 eV, where 0.5 was allowed and predicting no change gives 1.03", "least_change_taken_as_resolved": "0.65 eV"}}, "failed": {"barrier for electrons": "an error in a change of 1.63 eV, against a bar of 0.50 and 1.60 for predicting no change"}}, "known_limit": "Against 12 measured cases on GaN and SiC, ten of this method's conduction edges were within about 0.8 eV, as often high as low. MgO's was about 3 eV too low, and that of an oxide of Al and Ti 1.5 eV too high. So a change in the barrier for electrons between insulators was no better than predicting none.", "caveats": ["By our own rule, a cell is partly crystallised if its cations' strongest Bragg peak is over half a perfect crystal's. Glassy ones have 0.15 to 0.4 of it, and some lie between.", "The hybrid's gaps of these glasses can miss those of real films by about 2 eV either way. Silica's is 9.9 eV against a measured 8.9 (Afanas'ev and Stesmans, 2000), and MgO's barriers on GaN are 2.3 eV for holes and 0.1 for electrons, against a measured 1.2 and 2.8 (Supardan and colleagues, 2019)."], "quench_ps": 13.8, "partly_crystallised": false, "density_g_cm3": 6.178, "optical_permittivity_zz": 3.68, "gap_ev": {"r2scan": 4.006, "hse06": 5.105, "dielectric_dependent_pbe0": 6.082, "dielectric_dependent_pbe0_with_vibrations": 5.7}, "cations": {"B": {"anions_around": 3.0, "median_bond_angstrom": 1.374}, "Ta": {"anions_around": 5.583, "median_bond_angstrom": 1.938}}, "largest_force_left_ev_angstrom": 0.056, "structure_from_learned_potential": {"lattice_angstrom": [[11.484, 0.0, 0.0], [0.0, 11.484, 0.0], [0.0, 0.0, 11.484]], "sites_fractional": [["B", 0.1496, 0.1836, 0.5471], ["Ta", 0.7195, 0.744, 0.4194], ["B", 0.9239, 0.8799, 0.1193], ["Ta", 0.0202, 0.6769, 0.4941], ["Ta", 0.2803, 0.6083, 0.398], ["O", 0.2283, 0.8781, 0.1939], ["O", 0.5237, 0.0352, 0.3806], ["Ta", 0.9056, 0.2361, 0.6513], ["O", 0.4761, 0.4829, 0.1078], ["O", 0.1706, 0.0981, 0.8687], ["O", 0.5433, 0.1242, 0.8791], ["O", 0.5651, 0.2644, 0.6806], ["O", 0.3775, 0.6512, 0.278], ["Ta", 0.3824, 0.1047, 0.4198], ["O", 0.5897, 0.6518, 0.3551], ["O", 0.9657, 0.8078, 0.5872], ["O", 0.1597, 0.0703, 0.5851], ["O", 0.6872, 0.8561, 0.2917], ["O", 0.0734, 0.9351, 0.7471], ["O", 0.4117, 0.131, 0.5722], ["O", 0.5797, 0.0184, 0.6848], ["O", 0.8799, 0.7714, 0.1423], ["B", 0.2556, 0.3371, 0.7654], ["O", 0.3914, 0.2361, 0.3168], ["Ta", 0.0282, 0.9637, 0.5817], ["O", 0.5971, 0.3592, 0.9348], ["Ta", 0.8953, 0.4075, 0.3726], ["Ta", 0.5771, 0.6101, 0.6996], ["O", 0.0275, 0.6219, 0.0504], ["O", 0.9168, 0.5243, 0.2359], ["O", 0.7597, 0.506, 0.3965], ["O", 0.9939, 0.1701, 0.7855], ["O", 0.1404, 0.6958, 0.3809], ["O", 0.8198, 0.9364, 0.7778], ["O", 0.3403, 0.9231, 0.97], ["Ta", 0.689, 0.9087, 0.6815], ["Ta", 0.1985, 0.302, 0.3106], ["O", 0.5162, 0.4482, 0.3188], ["O", 0.2718, 0.4434, 0.7114], ["O", 0.1505, 0.3006, 0.8079], ["Ta", 0.1291, 0.6955, 0.9486], ["O", 0.2282, 0.2175, 0.4602], ["O", 0.263, 0.7054, 0.0401], ["O", 0.6718, 0.5227, 0.7921], ["Ta", 0.236, 0.9441, 0.8372], ["Ta", 0.9551, 0.8886, 0.8667], ["Ta", 0.2629, 0.6113, 0.7135], ["O", 0.697, 0.6069, 0.1494], ["Ta", 0.7504, 0.3932, 0.8897], ["O", 0.2397, 0.7756, 0.7911], ["O", 0.7113, 0.1211, 0.2911], ["Ta", 0.459, 0.1471, 0.7355], ["O", 0.0559, 0.9418, 0.4181], ["O", 0.2491, 0.4505, 0.3912], ["O", 0.8935, 0.9308, 0.0139], ["O", 0.1096, 0.8703, 0.9547], ["O", 0.8051, 0.3033, 0.2793], ["Ta", 0.1347, 0.9822, 0.279], ["Ta", 0.5391, 0.6085, 0.1935], ["O", 0.9605, 0.7332, 0.8606], ["O", 0.3362, 0.6431, 0.544], ["O", 0.5169, 0.501, 0.5882], ["O", 0.9114, 0.0674, 0.5883], ["O", 0.9765, 0.526, 0.4741], ["O", 0.6229, 0.2738, 0.1827], ["B", 0.7143, 0.2329, 0.2538], ["O", 0.1267, 0.6393, 0.6148], ["Ta", 0.3591, 0.8344, 0.1024], ["O", 0.2763, 0.9901, 0.3826], ["O", 0.0668, 0.2555, 0.584], ["O", 0.6412, 0.3271, 0.4996], ["O", 0.8291, 0.4954, 0.9897], ["O", 0.8816, 0.3251, 0.5101], ["O", 0.1547, 0.1424, 0.2508], ["O", 0.7127, 0.8733, 0.5238], ["O", 0.6209, 0.7738, 0.736], ["O", 0.4264, 0.6267, 0.7618], ["O", 0.4627, 0.9362, 0.1867], ["Ta", 0.6109, 0.9922, 0.2433], ["B", 0.1059, 0.1884, 0.8222], ["B", 0.6515, 0.2603, 0.6005], ["O", 0.3475, 0.2601, 0.773], ["O", 0.8438, 0.3516, 0.7575], ["O", 0.4938, 0.7297, 0.0967], ["O", 0.6746, 0.6424, 0.5534], ["O", 0.7445, 0.1918, 0.6237], ["O", 0.4493, 0.2344, 0.0625], ["O", 0.8743, 0.7203, 0.3988], ["Ta", 0.8687, 0.6057, 0.1129], ["Ta", 0.6116, 0.1982, 0.0056], ["O", 0.0469, 0.3478, 0.3137], ["Ta", 0.4457, 0.3378, 0.1832], ["O", 0.9983, 0.9383, 0.191], ["Ta", 0.608, 0.4823, 0.4516], ["O", 0.2784, 0.3605, 0.1783], ["O", 0.1677, 0.575, 0.8479], ["O", 0.7701, 0.2413, 0.9641], ["O", 0.3554, 0.0061, 0.7517], ["O", 0.6385, 0.0531, 0.09]]}, "structure_after_r2scan": {"lattice_angstrom": [[11.682, -0.212, -0.262], [-0.212, 10.801, 0.08], [-0.262, 0.08, 11.75]], "sites_fractional": [["B", 0.1517, 0.1839, 0.5539], ["Ta", 0.7244, 0.761, 0.4175], ["B", 0.9318, 0.8727, 0.127], ["Ta", 0.0223, 0.6963, 0.4742], ["Ta", 0.2832, 0.6291, 0.3848], ["O", 0.2275, 0.8746, 0.1953], ["O", 0.5103, 0.9995, 0.4029], ["Ta", 0.9121, 0.2339, 0.6484], ["O", 0.4575, 0.4792, 0.112], ["O", 0.1708, 0.105, 0.8803], ["O", 0.5276, 0.115, 0.8948], ["O", 0.6082, 0.2749, 0.7213], ["O", 0.3761, 0.6786, 0.2651], ["Ta", 0.388, 0.091, 0.439], ["O", 0.5981, 0.6524, 0.3467], ["O", 0.9555, 0.785, 0.599], ["O", 0.1591, 0.0636, 0.5939], ["O", 0.6852, 0.8665, 0.2854], ["O", 0.0658, 0.932, 0.7616], ["O", 0.4336, 0.1531, 0.5799], ["O", 0.5747, 0.0212, 0.6978], ["O", 0.8809, 0.7564, 0.1266], ["B", 0.2715, 0.3559, 0.7606], ["O", 0.3925, 0.2168, 0.3255], ["Ta", 0.0291, 0.947, 0.6], ["O", 0.5867, 0.3642, 0.9377], ["Ta", 0.8945, 0.3986, 0.3651], ["Ta", 0.5802, 0.6325, 0.6803], ["O", 0.0182, 0.5726, 0.0428], ["O", 0.9006, 0.5042, 0.2207], ["O", 0.7597, 0.4879, 0.3918], ["O", 0.0042, 0.1839, 0.7855], ["O", 0.1448, 0.7116, 0.3583], ["O", 0.8253, 0.9501, 0.7888], ["O", 0.3346, 0.9068, 0.976], ["Ta", 0.7089, 0.9561, 0.6675], ["Ta", 0.1948, 0.2939, 0.3213], ["O", 0.5182, 0.4383, 0.3177], ["O", 0.2785, 0.4668, 0.7029], ["O", 0.1702, 0.3138, 0.8036], ["Ta", 0.1166, 0.6711, 0.9561], ["O", 0.2319, 0.2191, 0.4733], ["O", 0.2512, 0.6804, 0.049], ["O", 0.6601, 0.5298, 0.7755], ["Ta", 0.2382, 0.9486, 0.8467], ["Ta", 0.9518, 0.8906, 0.8805], ["Ta", 0.2703, 0.643, 0.6908], ["O", 0.6918, 0.5911, 0.1345], ["Ta", 0.7257, 0.3825, 0.8594], ["O", 0.2537, 0.8078, 0.751], ["O", 0.6482, 0.1528, 0.3161], ["Ta", 0.4668, 0.156, 0.746], ["O", 0.0596, 0.8965, 0.4439], ["O", 0.2538, 0.4594, 0.3814], ["O", 0.9199, 0.9435, 0.028], ["O", 0.1154, 0.8509, 0.9501], ["O", 0.8088, 0.2785, 0.2736], ["Ta", 0.1406, 0.9486, 0.3027], ["Ta", 0.5477, 0.6039, 0.1889], ["O", 0.9372, 0.7255, 0.8854], ["O", 0.3384, 0.6742, 0.528], ["O", 0.511, 0.5198, 0.5666], ["O", 0.9126, 0.0533, 0.5926], ["O", 0.9839, 0.5332, 0.4469], ["O", 0.6297, 0.3001, 0.1673], ["B", 0.6974, 0.245, 0.252], ["O", 0.137, 0.6558, 0.5873], ["Ta", 0.3537, 0.8146, 0.1138], ["O", 0.2744, 0.9664, 0.4116], ["O", 0.0708, 0.2586, 0.5859], ["O", 0.6452, 0.3257, 0.5277], ["O", 0.8099, 0.4822, 0.9642], ["O", 0.882, 0.3116, 0.5047], ["O", 0.1506, 0.1191, 0.277], ["O", 0.7218, 0.8979, 0.5148], ["O", 0.6516, 0.7945, 0.7052], ["O", 0.4356, 0.6596, 0.7364], ["O", 0.4461, 0.9443, 0.1905], ["Ta", 0.5904, 0.9978, 0.2529], ["B", 0.1163, 0.2005, 0.8241], ["B", 0.6656, 0.2549, 0.6236], ["O", 0.3673, 0.2861, 0.77], ["O", 0.8363, 0.3489, 0.7375], ["O", 0.4992, 0.7345, 0.0959], ["O", 0.6863, 0.6421, 0.5404], ["O", 0.7441, 0.1593, 0.628], ["O", 0.4444, 0.2134, 0.0775], ["O", 0.8724, 0.7348, 0.3882], ["Ta", 0.8606, 0.5849, 0.0925], ["Ta", 0.607, 0.2017, 0.012], ["O", 0.0462, 0.3358, 0.319], ["Ta", 0.4333, 0.3253, 0.189], ["O", 0.9978, 0.9148, 0.2168], ["Ta", 0.6113, 0.4794, 0.4511], ["O", 0.2694, 0.3393, 0.1851], ["O", 0.1663, 0.605, 0.8264], ["O", 0.75, 0.2242, 0.938], ["O", 0.349, 0.0312, 0.7631], ["O", 0.643, 0.0589, 0.1117]]}, "run_times": ["r²SCAN and HSE06 on the channel's crystal in our DFT code (4 atoms): 11 s on 16 vCPUs (Intel Xeon).", "melt, quench and vibrations of the glass with PET-MAD, 6 runs (99 atoms): 1,955 to 2,280 s each on 4 vCPUs (AMD EPYC).", "r²SCAN relaxation of the glass in our DFT code, 6 runs (99 atoms): 195 to 463 s each on 16 vCPUs (AMD EPYC).", "levels of the glass in our DFT code, once with HSE06 and twice with dielectric-dependent PBE0, 6 runs (99 atoms): 195 to 840 s each on 16 vCPUs (AMD EPYC, Intel Xeon).", "melt and quench of the insulator on the channel with PET-MAD, 10 runs (276 atoms): 813 to 1,658 s each on 16 vCPUs (AMD EPYC, Intel Xeon).", "r²SCAN relaxation of the stack in our DFT code, 10 runs (366 atoms): 414 to 846 s each on 16 vCPUs (Intel Xeon)."]}